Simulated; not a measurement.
{"formula": "Dy", "space_group": "P6_3/mmc", "property": "surface energy and work function", "of": {"face": "(1 0 -1 0)", "termination": "Dy, with Dy at 1.04 Å beneath it as cut"}, "method": {"name": "r²SCAN on a slab", "program": "our DFT code", "known_error": "In our r²SCAN tests on four faces of Fe and Ni, work functions were 0.25 to 1.0 eV too low, and Fe's mean surface energy matched measurement; other magnets' are untested."}, "notes": ["The slab was started in the crystal's magnetic order, and no other was tried at the face.", "The surface stress is rough: in our test on one face of a metal, it went from 0.8 to 1.9 N/m with the mesh and the thickness.", "The moments are sizes, for each element's outermost atoms, however deep those lie. Each is within a sphere whose radius is about 0.4 of its atom's shortest bond, so a change in that bond at the face changes the value by that alone.", "The cut breaks 29.0 Dy–Dy (3.55 to 3.60 Å) bonds per nm², for the two new faces together.", "The slab is bare and stoichiometric. A learned potential (PET-OMat) chose its cut and starting positions, from which r²SCAN relaxed it. A reconstruction may have been missed, and no other thickness was tried.", "The remaining notes are on the crystal's structure and ground state.", "Dy is calculated as trivalent, with its 4f electrons held in the core, so their moment and levels are left out. Its PAW file is pslibrary's, regenerated with an added f projector that was set by agreement with VASP."], "caution": "Some of these results are doubtful; see the notes after them.", "structure": {"cell": {"a": 3.601, "c": 5.751}, "sites": [["Dy", "2c", "1/3", "2/3", 0.25]], "relaxed_in": "r²SCAN", "starting_structure": "a measured one from the Crystallography Open Database", "slab": {"atoms": 10, "thickness_A": 15.6, "surface_cell": {"a": 3.6, "b": 5.75, "gamma": 90.0}}}, "values": {"surface_energy_J_per_m2": 1.1, "work_function_eV": 3.32, "tensile_surface_stress_averaged_over_directions_N_per_m": 0.8, "outer_atoms_move_out_from_slab_middle_A": {"Dy": -0.08}, "moment_within_spheres_of_topmost_atoms_μB": {"Dy": 0.22}, "their_moment_within_spheres_in_the_crystal_μB": {"Dy": 0.35}}, "measured": ["Measured on Dy (A3 (hcp), P63/mmc): work function 3.09 eV (thermionic)."], "ground_state": {"method": "r²SCAN", "program": "our DFT code", "energy_above_hull_meV_per_atom": 0, "magnetic_order_without_4f_moments": "ferromagnetic", "kind_of_order_is_decided_in_this_method": false}, "notes_on_the_results": {"notes": ["Those differ slightly, which adds to the error of any difference between the runs, and can by itself fail a check.", "The remaining notes are on the crystal's structure and ground state.", "The magnetic order is undecided, since the lowest states are too close to rank with confidence. DFT often gives a metal weak moments, outside its 4f shells, that the real one lacks, so this one's may not be real. In the real crystal, ordered 4f spins can induce such weak moments, and set their order."]}, "run_times": {"this_property": ["The learned potential PET-OMat, first guess at the structure, which DFT may not use (2 atoms): 12 s on 4 vCPUs (AMD EPYC).", "The learned potential PET-OMat, screening and relaxations of candidate slabs, 3 runs (at most 96 atoms): from 15 s (1 face) to 48 s (12 faces) on 16 vCPUs, summing to 80 s.", "Our DFT code, r²SCAN relaxation in a fixed cell, 4 runs (spin-polarised, cell with vacuum): from 15 s (6 atoms, 100 k-points, 3 steps) to 1.7 min (12 atoms, 60 k-points, 4 steps) on 16 vCPUs, summing to 3.0 min.", "Our DFT code, r²SCAN single point (6 atoms, 225 k-points, spin-polarised, cell with vacuum): 70 s on 4 vCPUs (Intel Xeon).", "Our DFT code, r²SCAN single point (12 atoms, 120 k-points, spin-polarised, cell with vacuum): 3.7 min on 16 vCPUs (AMD EPYC).", "Our DFT code, r²SCAN single point, 3 runs (2 atoms, spin-polarised): from 29 s (2,700 k-points) to 3.3 min (2,880 k-points) on 4 vCPUs (Intel Xeon), summing to 6.0 min.", "Our DFT code, r²SCAN single point (10 atoms, 150 k-points, spin-polarised, cell with vacuum): 83 s on 16 vCPUs (AMD EPYC).", "Together these used 3.0 vCPU-hours.", "These runs were for 3 cuts of its faces together."]}}